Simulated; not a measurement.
{"formula": "Ba2YMnS5", "space_group": "Cmc2_1", "property": "electric field gradients and quadrupole couplings", "method": {"name": "r²SCAN+rVV10", "program": "dft", "known_error": "In our tests on 74 crystals, none a known magnet or with a U, 83 quadrupole couplings lay typically 10% from the measured ones, but small ones can be far off, and in four salts with nearly degenerate d orbitals Fe's Mössbauer splittings were mostly 1.6 to 3 times too large."}, "notes": ["The gradients are for atoms at rest. Vzz is the tensor's principal value of largest size. A coupling is the size of eQVzz/h, for the isotope's tabulated quadrupole moment Q (Stone, IAEA, INDC(NDS)-0833, 2021). A site's number counts its element's sites in the structure's order.", "The gradients are those of the magnetic state, whose order, uneven filling of the orbitals or slight distortion can give a site a gradient or an asymmetry that the structure's symmetry forbids. Where it makes a site's atoms differ, the largest is given. An NQR line leaves out the hyperfine field of that order, which would split it.", "The remaining notes are on the crystal's structure and ground state.", "r²SCAN+rVV10 can choose the wrong magnetic order, or give one to a crystal that really has none."], "caution": "Some of these results are doubtful; see the notes after them.", "structure": {"cell": {"a": 4.165, "b": 17.641, "c": 12.661}, "sites": [["Ba", "4a", 0, 0.1226, 0], ["Ba", "4a", 0, 0.1282, 0.3543], ["Y", "4a", 0, 0.1974, 0.6644], ["Mn", "4a", 0, 0.4459, 0.2566], ["S", "4a", 0, 0.0326, 0.6814], ["S", "4a", 0, 0.3078, 0.0262], ["S", "4a", 0, 0.3172, 0.3136], ["S", "4a", 0, 0.3448, 0.6761], ["S", "4a", 0, 0.5005, 0.4137]], "relaxed_in": "r²SCAN+rVV10", "starting_structure": "a calculated one from the Alexandria database"}, "values": {"sites": {"Ba1": {"Vzz_1e21_V_per_m2": 4.42, "asymmetry": 0.86, "isotope": "137Ba", "quadrupole_coupling_size_MHz": 25.2, "highest_NQR_line_MHz": 14.1}, "Ba2": {"Vzz_1e21_V_per_m2": 4.74, "asymmetry": 0.69, "isotope": "137Ba", "quadrupole_coupling_size_MHz": 27.0, "highest_NQR_line_MHz": 14.5}, "Y": {"Vzz_1e21_V_per_m2": 3.31, "asymmetry": 0.16}, "Mn": {"Vzz_1e21_V_per_m2": 7.79, "asymmetry": 0.37, "Vzz_axis": "towards a neighbouring S", "isotope": "55Mn", "quadrupole_coupling_size_MHz": 62.2, "highest_NQR_line_MHz": 18.2}, "S1": {"Vzz_1e21_V_per_m2": -2.99, "asymmetry": 0.48, "isotope": "33S", "quadrupole_coupling_size_MHz": 5.01, "highest_NQR_line_MHz": 2.6}, "S2": {"Vzz_1e21_V_per_m2": -1.46, "asymmetry": 0.11, "isotope": "33S", "quadrupole_coupling_size_MHz": 2.46, "highest_NQR_line_MHz": 1.23}, "S3": {"Vzz_1e21_V_per_m2": 2.29, "asymmetry": 0.26, "isotope": "33S", "quadrupole_coupling_size_MHz": 3.85, "highest_NQR_line_MHz": 1.95}, "S4": {"Vzz_1e21_V_per_m2": 1.29, "asymmetry": 0.47, "isotope": "33S", "quadrupole_coupling_size_MHz": 2.16, "highest_NQR_line_MHz": 1.12}, "S5": {"Vzz_1e21_V_per_m2": 12.5, "asymmetry": 0.01, "isotope": "33S", "quadrupole_coupling_size_MHz": 20.9, "highest_NQR_line_MHz": 10.5}}}, "ground_state": {"method": "r²SCAN+rVV10", "program": "dft", "energy_above_hull_meV_per_atom": 57, "magnetic_order": "antiferromagnetic"}, "notes_on_the_results": {"notes": ["By Löwdin's projections, Mn's d orbitals hold 5.41 electrons, and dxy + dx²−y² − (dxz + dyz)/2 − dz² is +0.18, with z along the axis of Vzz. These counts move charge from anions to cations, so they compare only between sites with like neighbours, and to about 0.03 electron. A positive imbalance makes Vzz more positive, but uneven p orbitals, which aren't counted, often outweigh it.", "Where the asymmetry is near 1, Vzz's sign and axis say little.", "The remaining notes are on the crystal's structure and ground state.", "Against the structure on which the magnetic orders were first compared, the lowest one's relaxation shifts atoms by up to 0.10 Å.", "Calculated moments can open a gap as narrow as this crystal's in one that is really a metal, as r²SCAN's do in TaSe₂, though a real gap may also be wider."]}, "run_times": {"this_property": ["r²SCAN+rVV10 single point with electric field gradients (36 atoms, 96 k-points, spin-polarised): 3.0 min on 16 vCPUs (AMD EPYC).", "r²SCAN+rVV10 single point (36 atoms, 96 k-points, spin-polarised): 3.2 min on 16 vCPUs (AMD EPYC).", "Together these used 99 vCPU-minutes."]}}